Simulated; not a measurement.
{"material": "amorphous SiO₂/largely crystalline HfO₂ with an oxide layer of 75% Ga and 25% Ti", "family": "dipole layers between amorphous silica and largely crystalline hafnia", "design": {"dopant": "Ga", "codopant": "Ti", "share": 25}, "added_cations_1e14_per_cm2": {"Ga": 5.44, "Ti": 1.81}, "method": "Learned potentials made this structure. NEP89 quenched the two films, and PET-MAD relaxed them, and then, with every mass set to 25 u, melted the middle of the stack at 5000 K, held it at 3200 K for 4.5 ps, cooled it to 1400 K in 9 ps and then to 100 K, and relaxed it. r²SCAN at 500 eV (PAW, Γ point, dipole correction) then relaxed it for up to 12 steps, towards 0.12 eV/Å. Atoms tagged 0 stayed where the potentials put them, and those tagged 2 moved as one body. The undoped stacks' and crystalline oxides' values were calculated beforehand in the DFT code, with the same PAW files. A threshold shift is the vacuum step of a blank, which is the same stack with a layer of HfO₂, less this stack's.", "check_against_measurements": "This method missed its check: for six elements, differences between mean shifts were 0.32 V off, where 0.25 was allowed and predicting no change gives 0.44. That supports a large change's direction, and not its size. The other quantities are unchecked. No measured shift was compared for Ga. Measured with Ti alone, in other stacks: about +0.25 V for 1 nm of its oxide (Maeng et al., Applied Physics Letters 96, 082905, 2010).", "limits": "There is no silicon channel, gate metal or fixed charge, and the layer was put at the interface by hand. The potentials have no explicit long-range electrostatics. PET-MAD's energies favour large dipoles more than r²SCAN's do, so it probably exaggerates differences between layers. The slab's free faces can set its gap. The melt's height is fixed by an assumed volume for each oxide, which the added thickness mostly repeats.", "note": "This is one small glass. Its step scatters from glass to glass by 0.6 to 1.2 V, depending on the layer, so only the mean of many is a prediction. A state's shares are as the DFT code divides it among the atoms, and another division would give other shares.", "zero_of_the_shifts": "The blank only adds HfO₂ to HfO₂, which should shift nothing, yet its vacuum step lies 0.26 ± 0.05 V from that of the stack with no layer, for an unknown cause. So the zero of these shifts is unsure by about that much, and those from the blank were mostly more negative than the measured ones.", "threshold_shift_of_all_cells_V": {"mean": 0.077, "standard_error": 0.066, "cells": 128, "mean_from_the_stack_with_no_layer": 0.342}, "r2SCAN": {"vacuum_step_hafnia_less_silica_eV": -2.121, "slab_gap_eV": 3.134, "highest_filled_state_shares": {"O": 0.95, "Si": 0.03, "Hf": 0.0, "Ga": 0.01, "Ti": 0.0}, "lowest_empty_state_shares": {"O": 0.18, "Si": 0.0, "Hf": 0.01, "Ga": 0.02, "Ti": 0.78}, "threshold_shift_V": 0.572, "largest_force_left_eV_per_angstrom": 0.04, "dopants": {"Ga": {"effective_coordination_number": 4.37, "oxygen_bond_angstrom": 1.903, "share_of_its_oxygens_on_Si": 0.35, "share_of_its_oxygens_on_Hf": 0.45}, "Ti": {"effective_coordination_number": 4.73, "oxygen_bond_angstrom": 1.911, "share_of_its_oxygens_on_Si": 0.36, "share_of_its_oxygens_on_Hf": 0.55}}, "Si_O_Si_bridges": 42, "oxygens_on_one_Si": 12, "O_O_bonds": 0}, "structure_from_the_learned_potentials": {"cell_angstrom": [10.5, 10.5, 29.0], "elements": "O O Si O O O O O O O Si O O O Si Si O O Si Si O O Si Si O O Si O Si Si O Si Si Si Si Si O Si Si O Si O Si O O O O O Si O O O O O O Si O O O O O O O Si O O Si O O O O O Hf O O Hf O O O O O Hf Hf Hf O Hf O O O O Hf O O O Hf O O Hf Hf O O O O O O O Hf O O O Hf Hf Hf O O O O O O O O Hf O O O Hf Hf Hf O Hf O Hf O O Hf O O O O Hf Hf Hf O O O Ga O O O O Ga O O Ga O O O Ga O Ti Ti Ga O Ga O", "tags": "010111010010110100001001011111000111000000000101000011110111110111111000211212212211112222212211112211211212211121122121221121121222211211221221111111111111111111111", "positions_angstrom": [[8.918, 8.432, 8.544], [3.004, 0.5, 12.258], [9.775, 1.052, 7.311], [7.605, 9.93, 10.327], [9.726, 8.514, 11.085], [5.476, 0.83, 11.173], [4.837, 8.443, 8.142], [10.296, 6.72, 12.937], [6.283, 1.078, 8.758], [0.777, 1.049, 6.723], [8.269, 9.512, 14.876], [5.702, 6.305, 5.714], [0.574, 0.425, 11.224], [5.134, 6.572, 10.159], [7.134, 6.383, 6.586], [1.444, 0.166, 12.546], [3.78, 4.45, 5.459], [2.109, 9.531, 5.598], [1.842, 8.138, 6.44], [5.511, 2.351, 8.113], [9.182, 9.125, 13.607], [2.535, 3.349, 7.413], [4.111, 5.93, 6.11], [8.795, 3.473, 10.631], [6.579, 3.515, 7.89], [1.148, 9.083, 12.862], [0.433, 1.516, 10.07], [3.982, 4.135, 12.412], [10.211, 8.311, 12.617], [8.424, 8.518, 10.118], [4.159, 5.885, 7.734], [8.142, 3.76, 7.612], [2.794, 3.078, 8.982], [1.66, 1.688, 15.09], [2.77, 4.857, 11.599], [10.359, 5.085, 12.737], [8.94, 2.442, 7.011], [2.239, 0.499, 6.296], [9.228, 8.556, 6.954], [8.087, 7.658, 6.184], [5.133, 6.892, 8.577], [8.111, 5.044, 6.587], [3.501, 2.99, 6.148], [4.367, 2.756, 9.181], [4.866, 2.257, 6.638], [2.882, 6.478, 11.749], [2.849, 6.98, 5.791], [6.616, 4.622, 11.357], [3.508, 9.333, 8.472], [3.264, 0.193, 7.578], [6.653, 6.576, 8.129], [2.259, 8.384, 8.009], [7.56, 7.232, 10.691], [1.307, 4.562, 12.276], [1.884, 0.436, 16.062], [4.206, 10.336, 11.38], [0.204, 7.961, 6.496], [2.59, 4.325, 10.036], [7.752, 2.164, 10.771], [5.769, 6.61, 12.712], [4.747, 9.076, 12.161], [10.279, 2.82, 10.682], [8.663, 4.085, 9.123], [6.847, 0.873, 10.286], [3.53, 9.822, 9.986], [9.108, 4.605, 11.796], [6.372, 6.231, 11.218], [1.88, 1.846, 9.455], [8.57, 8.47, 16.045], [9.102, 10.183, 6.702], [2.8, 1.732, 5.366], [9.939, 0.973, 8.931], [10.29, 7.997, 23.208], [5.188, 7.955, 19.246], [8.481, 2.681, 19.058], [6.789, 2.749, 23.21], [7.84, 7.759, 18.867], [1.542, 4.043, 23.582], [3.29, 1.274, 21.82], [6.567, 4.924, 17.754], [10.288, 9.249, 21.624], [3.29, 2.748, 23.208], [5.026, 1.108, 17.94], [10.384, 9.311, 19.452], [8.615, 10.15, 20.07], [8.722, 7.001, 17.307], [8.54, 1.604, 23.634], [3.29, 6.525, 21.822], [6.791, 6.524, 21.822], [8.538, 9.292, 23.582], [8.54, 5.412, 22.109], [5.056, 10.435, 19.926], [10.291, 6.527, 21.818], [1.539, 1.602, 23.632], [1.615, 1.105, 17.934], [8.472, 5.069, 20.07], [3.335, 2.495, 17.645], [10.124, 3.9, 19.54], [3.29, 7.998, 23.209], [5.039, 1.602, 23.634], [1.369, 2.735, 19.259], [6.685, 9.573, 14.408], [10.289, 1.275, 21.822], [3.162, 5.031, 18.163], [8.568, 5.47, 15.998], [5.04, 6.852, 23.634], [4.889, 6.329, 17.963], [6.789, 9.248, 21.625], [10.289, 3.999, 21.628], [3.332, 10.44, 18.133], [6.823, 9.323, 19.519], [2.866, 4.045, 16.226], [6.791, 7.997, 23.209], [1.563, 7.945, 19.792], [1.331, 5.334, 16.263], [5.036, 4.043, 23.583], [8.536, 4.044, 23.584], [1.452, 5.183, 20.002], [6.79, 1.275, 21.822], [5.036, 5.172, 19.907], [8.542, 6.852, 23.634], [5.04, 0.162, 22.109], [5.181, 2.629, 19.378], [10.149, 0.415, 18.01], [3.289, 3.998, 21.624], [3.31, 3.641, 19.535], [6.833, 3.932, 19.512], [1.538, 0.162, 22.107], [3.161, 7.519, 17.87], [5.039, 5.412, 22.11], [5.039, 9.292, 23.582], [8.538, 0.163, 22.109], [6.789, 3.997, 21.626], [4.209, 7.634, 14.477], [3.364, 8.941, 19.459], [1.538, 9.293, 23.58], [8.741, 3.002, 16.485], [5.939, 7.364, 16.393], [3.29, 9.247, 21.625], [10.29, 2.748, 23.21], [1.457, 6.446, 18.359], [1.539, 5.413, 22.11], [1.538, 6.852, 23.634], [6.141, 2.336, 16.456], [2.924, 2.668, 14.797], [5.44, 6.205, 14.792], [10.173, 4.378, 14.209], [6.97, 0.339, 18.088], [8.25, 0.569, 15.499], [4.998, 0.09, 16.001], [4.081, 7.492, 12.584], [4.362, 5.309, 16.044], [6.154, 2.136, 13.635], [7.165, 4.042, 16.125], [1.489, 10.488, 19.853], [6.405, 4.653, 14.486], [0.878, 2.692, 16.248], [5.74, 3.805, 12.826], [10.142, 5.215, 18.031], [10.13, 4.343, 15.981], [6.381, 1.104, 15.034], [8.559, 1.353, 17.498], [10.448, 7.851, 17.934], [5.246, 8.856, 15.409], [0.952, 1.172, 13.731]]}, "structure_after_r2SCAN": {"cell_angstrom": [10.5, 10.5, 29.0], "elements": "O O Si O O O O O O O Si O O O Si Si O O Si Si O O Si Si O O Si O Si Si O Si Si Si Si Si O Si Si O Si O Si O O O O O Si O O O O O O Si O O O O O O O Si O O Si O O O O O Hf O O Hf O O O O O Hf Hf Hf O Hf O O O O Hf O O O Hf O O Hf Hf O O O O O O O Hf O O O Hf Hf Hf O O O O O O O O Hf O O O Hf Hf Hf O Hf O Hf O O Hf O O O O Hf Hf Hf O O O Ga O O O O Ga O O Ga O O O Ga O Ti Ti Ga O Ga O", "tags": "010111010010110100001001011111000111000000000101000011110111110111111000211212212211112222212211112211211212211121122121221121121222211211221221111111111111111111111", "positions_angstrom": [[8.918, 8.432, 8.544], [2.975, 0.41, 12.281], [9.775, 1.052, 7.311], [7.605, 9.913, 10.336], [9.726, 8.417, 11.032], [5.442, 0.804, 11.141], [4.837, 8.443, 8.142], [10.207, 6.656, 12.953], [6.283, 1.078, 8.758], [0.777, 1.049, 6.723], [8.124, 9.42, 14.704], [5.702, 6.305, 5.714], [0.638, 0.244, 11.059], [5.093, 6.594, 10.157], [7.134, 6.383, 6.586], [1.401, 0.04, 12.443], [3.78, 4.45, 5.459], [2.109, 9.531, 5.598], [1.842, 8.138, 6.44], [5.511, 2.351, 8.113], [9.107, 9.077, 13.488], [2.535, 3.349, 7.413], [4.111, 5.93, 6.11], [8.792, 3.41, 10.596], [6.579, 3.515, 7.89], [1.112, 8.975, 12.825], [0.449, 1.466, 10.06], [3.89, 4.186, 12.356], [10.168, 8.232, 12.569], [8.406, 8.492, 10.099], [4.159, 5.885, 7.734], [8.142, 3.76, 7.612], [2.794, 3.078, 8.982], [1.466, 1.582, 14.857], [2.692, 4.891, 11.508], [10.284, 5.046, 12.646], [8.94, 2.442, 7.011], [2.239, 0.499, 6.296], [9.228, 8.556, 6.954], [8.087, 7.658, 6.184], [5.133, 6.892, 8.577], [8.111, 5.044, 6.587], [3.501, 2.99, 6.148], [4.367, 2.756, 9.181], [4.866, 2.257, 6.638], [2.786, 6.509, 11.602], [2.849, 6.98, 5.791], [6.527, 4.601, 11.267], [3.508, 9.333, 8.472], [3.264, 0.193, 7.578], [6.653, 6.576, 8.129], [2.259, 8.384, 8.009], [7.524, 7.22, 10.676], [1.248, 4.586, 12.199], [1.69, 0.298, 15.785], [4.186, 10.304, 11.365], [0.204, 7.961, 6.496], [2.542, 4.351, 9.966], [7.71, 2.149, 10.765], [5.72, 6.599, 12.665], [4.759, 9.038, 12.113], [10.247, 2.707, 10.762], [8.663, 4.085, 9.123], [6.829, 0.845, 10.277], [3.49, 9.807, 9.987], [9.052, 4.618, 11.676], [6.34, 6.212, 11.179], [1.885, 1.855, 9.47], [8.352, 8.369, 15.874], [9.102, 10.183, 6.702], [2.8, 1.732, 5.366], [9.939, 0.973, 8.931], [10.065, 7.803, 22.904], [4.983, 7.803, 18.951], [8.261, 2.48, 18.803], [6.564, 2.556, 22.907], [7.68, 7.595, 18.665], [1.317, 3.849, 23.278], [3.064, 1.08, 21.517], [6.411, 4.796, 17.49], [10.063, 9.055, 21.321], [3.065, 2.554, 22.905], [4.804, 0.941, 17.672], [10.14, 9.119, 19.146], [8.397, 10.007, 19.776], [8.47, 6.836, 17.05], [8.315, 1.41, 23.331], [3.064, 6.331, 21.519], [6.566, 6.33, 21.518], [8.313, 9.099, 23.279], [8.315, 5.218, 21.806], [4.836, 10.264, 19.635], [10.066, 6.333, 21.515], [1.314, 1.408, 23.329], [1.404, 0.931, 17.657], [8.266, 4.881, 19.77], [3.141, 2.33, 17.371], [9.914, 3.706, 19.251], [3.065, 7.804, 22.906], [4.814, 1.408, 23.33], [1.159, 2.558, 18.975], [6.553, 9.471, 14.214], [10.064, 1.082, 21.518], [2.966, 4.862, 17.887], [8.405, 5.335, 15.715], [4.815, 6.658, 23.331], [4.689, 6.17, 17.703], [6.564, 9.054, 21.322], [10.064, 3.805, 21.324], [3.114, 10.267, 17.851], [6.615, 9.158, 19.227], [2.695, 3.93, 15.953], [6.566, 7.803, 22.906], [1.335, 7.772, 19.494], [1.157, 5.209, 16.015], [4.81, 3.849, 23.279], [8.311, 3.85, 23.281], [1.226, 5.005, 19.704], [6.565, 1.081, 21.519], [4.83, 5.005, 19.616], [8.317, 6.658, 23.331], [4.814, -0.032, 21.806], [4.977, 2.467, 19.101], [9.94, 0.232, 17.719], [3.064, 3.804, 21.321], [3.103, 3.465, 19.238], [6.631, 3.744, 19.223], [1.313, -0.031, 21.803], [2.958, 7.341, 17.599], [4.814, 5.219, 21.806], [4.814, 9.098, 23.279], [8.313, -0.031, 21.806], [6.564, 3.803, 21.323], [4.02, 7.532, 14.32], [3.135, 8.766, 19.161], [1.313, 9.099, 23.277], [8.57, 2.869, 16.268], [5.811, 7.223, 16.169], [3.065, 9.053, 21.322], [10.065, 2.554, 22.907], [1.241, 6.278, 18.059], [1.314, 5.219, 21.806], [1.313, 6.658, 23.331], [5.972, 2.202, 16.238], [2.739, 2.538, 14.554], [5.303, 6.095, 14.569], [10.053, 4.194, 14.02], [6.757, 0.165, 17.799], [8.095, 0.472, 15.311], [4.802, -0.031, 15.748], [4.006, 7.474, 12.437], [4.189, 5.186, 15.786], [6.016, 2.041, 13.446], [7.01, 3.895, 15.884], [1.26, 10.292, 19.56], [6.26, 4.527, 14.295], [0.7, 2.554, 16.036], [5.636, 3.721, 12.658], [9.938, 5.024, 17.752], [9.953, 4.198, 15.784], [6.205, 0.983, 14.816], [8.353, 1.185, 17.226], [10.221, 7.654, 17.643], [5.101, 8.736, 15.18], [0.751, 1.093, 13.502]]}, "run_times": ["melt and quench of 2 cells with the learned potential PET-MAD, 64 runs (165 atoms): 2,139 to 5,651 s each on 4 vCPUs (AMD EPYC, Intel Xeon).", "r²SCAN relaxation, 128 runs (165 atoms): 107 to 778 s each on 16 vCPUs (AMD EPYC, Intel Xeon).", "HSE06 single point, 4 runs (165 atoms): 545 to 797 s each on 16 vCPUs (AMD EPYC)."]}